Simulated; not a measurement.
{"step": "SiHN(C(CH3)(NCH3))(CH3)* → Me-amd* + SiH*", "abbreviations": {"Me-amd": "N,N'-dimethylacetamidinate, C4H9N2"}, "face": "ScSi(010)", "about": "Part of a network of reactions for the thermal atomic layer deposition of ScSi on itself. The slab was cut from the crystal at rev-vdW-DF2's lattice (a = 3.975, b = 9.870, c = 3.658 Å), and is 7.6 Å thick, with its lowest 50% of atoms held and Sc and Si outermost. In rev-vdW-DF2 it had the lowest surface energy of 26 endings of 9 low-index faces that aren't polar, each in its smallest cell, at chemical potentials midway between those of the film's equilibria with its two neighbouring solids. In rev-vdW-DF2's tests of this slab with Cl, CO and an adatom, a finer k-mesh than the energies' moved an energy of adsorption by up to 0.01 eV (0.6%), a wider cell (where the site was the same) by 0.007 eV (0.3%), and more held layers by 0.02 eV (1.1%), where the percentages are of those energies' mean size. Its low work function can bring the program's warning of density in the vacuum, but 7.5 Å more vacuum moved the energies of HN(CH₃)₂, CH₃ and Br by at most 0.001 eV (0.1% of their binding).", "method": "Plane-wave PAW DFT in our DFT code. rev-vdW-DF2 made the structures and vibrations, from starts that learned potentials proposed, and r²SCAN+rVV10, optB88-vdW and RPBE are single points on those structures. optB88-vdW is close kin to rev-vdW-DF2, so their agreement shows little, and RPBE has no dispersion, so it binds large fragments too weakly. A star marks what is adsorbed. Each fragment is alone in its cell on a clean face, where a film that grows is crowded and rough. Energies are electronic, with no zero-point energy unless they say so. The slab is Sc32Si32, with its lowest 32 atoms held, in a cell of 1.16 nm² by 25 Å, with a dipole correction. Its k-mesh is 2×2 shifted for structures and 3×3 for energies, which are extrapolated from a Gaussian smearing of 0.2 eV. Each energy had a search for lower electronic states. rev-vdW-DF2's also tested for a magnet, and the other methods have spin only where it found one. Wavenumbers are with the slab held still, so by the reduced mass the stretch of a bond to one of its atoms is too low, by up to about half where that atom is much the lighter. Reactants and products are each at their lowest found, and apart, from runs that aren't among those timed here. Atoms count as bonded within 1.22 times the sum of their covalent radii plus 0.1 Å, and hollows of different stacking aren't told apart.", "search": "The learned potential PET-MAD began 18 scans and 40 guesses with the bonds half made, and refined the lowest, which it also tried at 24 other places. Another learned potential climbed from 32 copies of the lowest tops. DFT tried 4 of the lowest paths, and a lower one may exist. Moves between sites and conformers are taken to be faster than the step. One calculator jumped between all these structures, which is the likely cause of any warning on its trajectory's energy.", "known_errors": ["Against 15 barriers of small molecules on Ru, Rh, Ir and NiAl, derived from measurements (three are those of functionals that match molecular beams, one of them RPBE), the mean absolute error was 0.41 eV (46% of the mean size) in rev-vdW-DF2, 0.50 (55%) in r²SCAN+rVV10, 0.35 (39%) in optB88-vdW and 0.16 (18%) in RPBE. On average rev-vdW-DF2 put the 7 from the gas 0.56 eV (77%) too low, the 5 splittings on the surface 0.29 eV (31%) too low and the 3 recombinations 0.28 eV (22%) too high. In rev-vdW-DF2, 29 differences between them of over 0.2 eV (0.87 on average) were 58% off, and 86% had the right sign. So rev-vdW-DF2 missed our pass mark (0.2 eV and 25%, with differences under 50% off and 85% right in sign). RPBE met it. Trends between faces are barely tested. No measured case had a halogen, a precursor or a large ligand, or was on Mo or a silicide.", "A random 162 steps were searched again on PET-MAD alone, about three times as hard and from another seed. In rev-vdW-DF2 its top was over 0.1 eV lower (about 14% of a typical barrier) in 24, and that much higher in 11. Only 10 of the lower ones were converged saddles that lead to the products, and those were at most 0.5 eV lower.", "As a test of the program alone, VASP made r²SCAN+rVV10 single points on the same structures for 1099 steps of smaller fragments without spin. Its barriers differed from our DFT code's by a mean 0.004 eV (0.6% of their mean size), and by at most 0.03."], "outcome": "The top is a saddle that was converged on DFT's forces, with a negative curvature along its mode. DFT relaxations from its two sides gave the structures before and after it. Those could stop at 0.05 eV/Å, so either may be a shelf and no true minimum.", "top_above_the_reactants_eV": {"rev-vdW-DF2": 0.04, "r²SCAN+rVV10": 0.05, "optB88-vdW": 0.03, "RPBE": 0.01, "range": "0.04 eV, of values near zero (0.02 eV without RPBE)"}, "reaction_energy_eV": {"rev-vdW-DF2": -1.09, "r²SCAN+rVV10": -1.23, "optB88-vdW": -1.13, "RPBE": -1.35, "range": "0.26 eV, 22% of their mean size (0.14 eV without RPBE)", "signs": "agree"}, "rates": {"about": "By transition-state theory, at kT/h over the highest in free energy of the top and the two sides, with no tunnelling, diffusion or count of equivalent paths. Where two fragments meet, a constant is per site, and is to be multiplied by both coverages. The adsorbate's atoms vibrate harmonically on a rigid slab, with imaginary modes and those under 50 cm⁻¹ raised to that, which understates the entropy of what is loosely bound.", "°C": [200, 300, 400], "forward": {"rev-vdW-DF2_zero_point_change_to_the_top_eV": -0.03, "rev-vdW-DF2_prefactor_over_the_top_at_300_°C_per_s": "4.8e+12", "log10_rate_constant_per_s": {"rev-vdW-DF2": [12.6, 12.6, 12.7], "r²SCAN+rVV10": [12.4, 12.5, 12.5], "optB88-vdW": [12.6, 12.7, 12.7], "RPBE": [12.8, 12.8, 12.8], "range": [0.4, 0.3, 0.3], "range_without_RPBE": [0.2, 0.2, 0.2]}}, "backward": {"rev-vdW-DF2_zero_point_change_to_the_top_eV": 0.04, "rev-vdW-DF2_prefactor_over_the_top_at_300_°C_per_s": "1.3e+12", "log10_rate_constant_per_s": {"rev-vdW-DF2": [-0.3, 1.9, 3.4], "r²SCAN+rVV10": [-2.0, 0.4, 2.2], "optB88-vdW": [-0.6, 1.6, 3.2], "RPBE": [-2.8, -0.2, 1.6], "range": [2.5, 2.1, 1.8], "range_without_RPBE": [1.7, 1.5, 1.2]}}}, "in_rev-vdW-DF2": {"apart": {"SiHN(C(CH3)(NCH3))(CH3)*": "N to 1 Sc (×2); Si to 4 Sc and 1 Si; H to 1 Sc", "Me-amd*": "N to 1 Sc (×2)", "SiH*": "Si to 4 Sc and 1 Si"}, "along_the_path": {"before": {"eV_against_the_top_on_the_structures_mesh": -0.02, "parting_N11–Si16_Å": 2.01, "bonded": "N to 1 Sc (×2); Si to 4 Sc and 1 Si; H to 1 Sc"}, "top": {"eV_against_the_top_on_the_structures_mesh": 0.0, "parting_N11–Si16_Å": 2.27, "bonded": "N to 1 Sc (×2); Si to 4 Sc and 1 Si; H to 1 Sc"}, "after": {"eV_against_the_top_on_the_structures_mesh": -0.28, "parting_N11–Si16_Å": 3.29, "bonded": "N to 1 Sc (×2); Si to 3 Sc and 1 Si; H to 1 Sc"}}, "at_the_top": {"bonds_to_the_slab_Å": {"N5–Sc(s)": [2.23], "N11–Sc(s)": [2.33], "Si16–Si(s)": [2.33], "Si16–Sc(s)": [2.79, 2.85, 3.23, 3.3], "H17–Sc(s)": [2.06]}, "own_bonds_Å": {"C1–N5": 1.47, "N5–C6": 1.32, "C6–C7": 1.5, "C6–N11": 1.37, "N11–C12": 1.47, "N11–Si16": 2.27, "Si16–H17": 1.59}, "bader_charge_e": -1.15, "bader_charges_e": {"C1": 0.31, "N5": -1.21, "C6": 0.98, "C7": 0.01, "N11": -1.22, "C12": 0.28, "Si16": 0.35}, "work_function_eV": {"clean": 2.93, "with_it": 2.62}, "d_band_centre_of_the_bonded_atoms_when_clean_eV": 1.38, "largest_move_of_a_slab_atom_Å": 0.27, "wavenumbers_cm-1": "115i 52 78 90 105 124 137 169 187 215 229 256 278 310 337 408 502 527 543 582 791 933 991 1013 1052 1066 1074 1099 1119 1139 1318 1349 1381 1401 1411 1414 1427 1440 1457 1474 1514 1589 2871 2887 2921 2928 2944 2962 2970 2998 3065", "structure_Å": "C1 0.00 0.00 3.06; H2 0.73 0.77 3.39; H3 -0.55 -0.37 3.94; H4 -0.72 0.52 2.41; N5 0.63 -1.08 2.30; C6 1.41 -1.93 2.93; C7 1.80 -1.75 4.37; H8 1.25 -2.45 5.02; H9 2.87 -1.94 4.53; H10 1.59 -0.73 4.73; N11 1.79 -3.08 2.28; C12 2.61 -4.04 3.04; H13 3.56 -3.59 3.39; H14 2.87 -4.89 2.38; H15 2.09 -4.48 3.91; Si16 -0.18 -3.96 1.60; H17 0.61 -5.32 1.82; Sc(s) -0.03 -0.99 0.17; Sc(s) 2.69 -3.55 0.19; Si(s) 0.13 -3.63 -0.69; Sc(s) -2.52 -3.64 0.10; Sc(s) 0.32 -6.29 0.03"}}, "run_times": ["a search for a fragment's poses with the learned potential PET-MAD (81 atoms): 743 s on 16 vCPUs (AMD EPYC).", "a search for a step's saddles with the learned potential PET-MAD (81 atoms): 791 s on 16 vCPUs (AMD EPYC).", "rev-vdW-DF2 search for a saddle and its ends in our DFT code, with the learned potential PET-MAD choosing the steps, 2 runs (81 atoms): 1,017 to 1,331 s each on 16 vCPUs (AMD EPYC, Intel Xeon).", "rev-vdW-DF2 relaxation of a slab in our DFT code (64 atoms): 66 s on 16 vCPUs (Intel Xeon).", "rev-vdW-DF2 single point on a slab in our DFT code, with a search for lower electronic states, 3 runs (64 to 81 atoms): 26 to 440 s each on 16 vCPUs (AMD EPYC, Intel Xeon).", "r²SCAN+rVV10 single point on a slab in our DFT code, with a search for lower electronic states, 2 runs (64 to 81 atoms): 99 to 848 s each on 16 vCPUs (AMD EPYC, Intel Xeon).", "optB88-vdW single point on a slab in our DFT code, with a search for lower electronic states, 2 runs (64 to 81 atoms): 34 to 94 s each on 16 vCPUs (AMD EPYC, Intel Xeon).", "RPBE single point on a slab in our DFT code, with a search for lower electronic states, 2 runs (64 to 81 atoms): 48 to 118 s each on 16 vCPUs (Intel Xeon).", "searches for saddles and their ends with a learned potential, and not DFT (81 atoms): 38 s on one shared H100.", "rev-vdW-DF2 force constants of an adsorbate by finite differences in our DFT code, 3 runs (81 atoms): 471 to 649 s each on 16 vCPUs (AMD EPYC, Intel Xeon)."]}